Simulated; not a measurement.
{"formula": "ZrTe3", "space_group": "Cmcm", "property": "band gap", "method": {"name": "HSE06, without phonons or spin–orbit coupling, but for the values that name the coupling", "program": "dft", "known_error": "In our tests HSE06 closed several narrow gaps, of up to 0.3 eV, and an optical one of 0.75 eV. A zero can also be false where the real crystal has a lower symmetry."}, "notes": ["The calculation keeps the crystal's symmetry, so it could miss a gap that needs orbitals or charges to order, or atoms to pair."], "values": {"band_gap_eV": 0.0, "band_gap_with_spin_orbit_eV": 0.0}, "measured": ["Measured on ZrTe3 (monoclinic, P21/m): band gap 0 eV (a metal, no gap)."], "structure": {"cell": {"a": 5.906, "b": 20.543, "c": 3.951}, "sites": [["Zr", "4c", 0, 0.168, 0.25], ["Te", "4c", 0, 0.7236, 0.25], ["Te", "8g", 0.2385, 0.9144, 0.25]], "relaxed_in": "r²SCAN+rVV10", "starting_structure": "a calculated one from the Alexandria database"}, "ground_state": {"method": "r²SCAN+rVV10", "program": "dft", "energy_above_hull_meV_per_atom": 5, "band_gap_eV": 0.0, "band_gap_with_spin_orbit_eV": 0.0, "magnetic_order": "none"}, "notes_on_the_results": {"notes": ["When HSE06 is made self-consistent with spin–orbit coupling, there is still no gap.", "The remaining notes are on the crystal's structure and ground state.", "The crystal lies 5 meV per atom above another structure of this formula, a measured one (COD 1559502) in space group P2_1/m."]}, "run_times": {"this_property": ["HSE06 single point with band energies (8 atoms, 60 k-points, bands at 5 k-points): 1.7 min on 16 vCPUs (AMD EPYC).", "r²SCAN+SOC single point with band energies (8 atoms, 120 k-points, with a search for the band edges over many further k-points): 29 s on 16 vCPUs (AMD EPYC).", "HSE06+SOC single point with band energies (8 atoms, 60 k-points, bands at 3 k-points): 5.8 min on 32 vCPUs (AMD EPYC).", "r²SCAN single point, 2 runs (8 atoms): 6 s (40 k-points) and 15 s (400 k-points) on 4 vCPUs (AMD EPYC).", "r²SCAN single point with band energies (8 atoms, 192 k-points, bands at 180 k-points): 13 s on 16 vCPUs (AMD EPYC).", "Together these used 3.8 vCPU-hours."]}}